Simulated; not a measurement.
{"formula": "CaAlSi", "space_group": "P6_3/mmc", "property": "electric field gradients and quadrupole couplings", "method": {"name": "r²SCAN", "program": "dft", "known_error": "In our tests on 74 crystals, 83 quadrupole couplings of various elements lay typically 10% from the measured ones, and within 25% four times in five, though small ones can be far off."}, "notes": ["The gradients are for atoms at rest. Vzz is the tensor's principal value of largest size. A coupling is the size of eQVzz/h, for the isotope's tabulated quadrupole moment Q (Stone, IAEA, INDC(NDS)-0833, 2021). A site's number counts its element's sites in the structure's order.", "The remaining notes are on the crystal's structure and ground state.", "A crystal with this formula and space group has been made, but this one began from another, predicted structure, and needn't have the same arrangement of atoms."], "caution": "Some of these results are doubtful; see the notes after them.", "structure": {"cell": {"a": 4.196, "c": 17.382}, "sites": [["Ca", "2a", 0, 0, 0], ["Ca", "2b", 0, 0, 0.25], ["Al", "4f", "1/3", "2/3", 0.1403], ["Si", "4f", "1/3", "2/3", 0.6161]], "relaxed_in": "r²SCAN", "starting_structure": "a calculated one from the Alexandria database"}, "values": {"sites": {"Ca1": {"Vzz_1e21_V_per_m2": 0.31, "asymmetry": 0.0, "isotope": "43Ca", "quadrupole_coupling_size_MHz": 0.308, "highest_NQR_line_MHz": 0.066}, "Ca2": {"Vzz_1e21_V_per_m2": 1.43, "asymmetry": 0.0, "isotope": "43Ca", "quadrupole_coupling_size_MHz": 1.41, "highest_NQR_line_MHz": 0.302}, "Al": {"Vzz_1e21_V_per_m2": 1.57, "asymmetry": 0.0, "Vzz_axis": "along c", "isotope": "27Al", "quadrupole_coupling_size_MHz": 5.56, "highest_NQR_line_MHz": 1.67}, "Si": {"Vzz_1e21_V_per_m2": -0.1, "asymmetry": 0.0}}}, "ground_state": {"method": "r²SCAN", "program": "dft", "energy_above_hull_meV_per_atom": 0, "magnetic_order": "none"}, "notes_on_the_results": {"notes": ["By Löwdin's projections, Al's p orbital along the axis of Vzz holds 0.82 electrons, and the two across it 0.72 each on average. These counts move charge from anions to cations, so they compare only between sites with like neighbours, and to about 0.03 electron. In our tests an imbalance of under 0.2 electron followed the gradient poorly.", "At Ca1, Ca2 and Si, a coarser mesh of k-points may change the gradient by up to a quarter, or by 0.04 × 10²¹ V/m² where it is small."]}, "run_times": {"this_property": ["r²SCAN single point with electric field gradients (12 atoms, 900 k-points): 6 s on 16 vCPUs (Intel Xeon).", "r²SCAN single point with electric field gradients (12 atoms, 432 k-points): 15 s on 4 vCPUs (Intel Xeon).", "r²SCAN single point (12 atoms, 432 k-points): 18 s on 4 vCPUs (Intel Xeon).", "Together these used 3.8 vCPU-minutes."]}}